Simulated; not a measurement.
{"formula": "NaErCl4", "space_group": "P2/c", "property": "relaxed structure and formation energy", "method": {"name": "r²SCAN+rVV10", "program": "our DFT code", "known_error": "On compounds with a large volume per atom in our tests, it missed measured formation enthalpies by 0.06 eV per atom and volumes by 1.7% on average. Its competing phases and elements may have used one too. Put on one zero, their energies agreed within 0.13 meV per atom in nine of ten, but about one magnetic run in fifty ended in another state."}, "notes": ["A learned potential took the relaxation's first steps, and DFT finished it. No distortion of lower symmetry was looked for, except any that an order of spins or orbitals brings, so the crystal may be unstable against one.", "The hull is built from a list of measured and predicted phases of these elements, in the same method. Most of those were relaxed by a learned potential and then loosely by DFT, which in a few left the potential's cell as it was.", "A label such as Cl1 counts that element's sites, in the structure's order.", "Er is calculated as trivalent, with its 4f electrons held in the core, so their moment and levels are left out. Its PAW file is pslibrary's, regenerated with an added f projector that was set by agreement with VASP.", "The gap in r²SCAN+rVV10 is usually too narrow, but the 4f levels that are left out, above all Pr's and Tb's, can really lie inside a wide gap, and make the real one narrower still."], "structure": {"cell": {"a": 6.23, "b": 7.557, "c": 6.673, "beta": 91.43}, "sites": [["Na", "2e", 0, 0.1447, 0.25], ["Er", "2f", 0.5, 0.6568, 0.25], ["Cl", "4g", 0.2476, 0.1209, 0.59], ["Cl", "4g", 0.2693, 0.3958, 0.0699]], "relaxed_in": "r²SCAN+rVV10", "before_relaxation": {"source": "a calculated one from the Materials Project", "space_group": "P2/c", "cell": {"a": 6.305, "b": 7.601, "c": 6.724, "beta": 92.21}, "sites": [["Na", "2e", 0, 0.1445, 0.25], ["Er", "2f", 0.5, 0.6562, 0.25], ["Cl", "4g", 0.2454, 0.1234, 0.5936], ["Cl", "4g", 0.2744, 0.3941, 0.0671]]}}, "values": {"formation_energy_eV_per_atom": -2.511, "energy_above_hull_meV_per_atom": 3, "band_gap_eV": 5.36, "gap_is_direct": false, "least_direct_gap_eV": 5.46, "density_g_per_cm3": 3.51, "volume_Å3_per_atom": 26.17, "magnetic_order_without_4f_moments": "none", "dimensions_of_bonding": 3, "is_polar": false, "nearest_neighbours_Å": {"Er–Cl": 2.52, "Na–Cl": 2.72}, "neighbours": {"Na": "6 Cl (2 at 2.72, 2 at 2.76 and 2 at 2.82 Å) [NaCl₆ octahedron, angles 87 to 95°]", "Er": "6 Cl (2 at 2.52, 2 at 2.63 and 2 at 2.70 Å) [ErCl₆ octahedron, angles 80 to 96°]", "Cl1": "1 Er at 2.52 Å and 2 Na at 2.72 and 2.76 Å", "Cl2": "2 Er at 2.63 and 2.70 Å and 1 Na at 2.82 Å"}, "shortest_distances_of_other_pairs_Å": {"Na–Na": 3.99}, "lowest_mixture_of_other_formulas": [{"formula": "Na2ErCl5", "space_group": "Pnma", "share_of_atoms": 0.667, "formation_energy_eV_per_atom": -2.425, "structure_is_by_analogy": true}, {"formula": "ErCl3", "space_group": "Cmcm", "share_of_atoms": 0.333, "formation_energy_eV_per_atom": -2.692, "structure_is_by_analogy": true}], "energy_above_that_mixture_meV_per_atom": 3}, "notes_on_the_results": {"notes": ["The formation energy is relative to bcc Na, hcp Er (with weak ferromagnetic 5d moments in r²SCAN+rVV10; another order or stacking of that metal may lie slightly lower) and Cl₂ molecules.", "The ErCl₃ in the mixture lies 12 meV per atom below a measured form, which is in space group C2/m (COD 6000034).", "Another structure of this formula, one built by analogy with a form of NaHoCl₄, in space group P-1, lies 4 meV per atom below the crystal, which counts as a tie, and its volume is about 9% smaller.", "The relaxed crystal is itself among the listed phases, one from the Materials Project, and the Materials Project or the COD lists a sample in its space group.", "Formation energies here have false steps from one lanthanide to the next. The energy above the hull mostly cancels these steps. These calculations overstate the lanthanides' contraction. In our r²SCAN tests against measured cells, insulators' volumes were typically 2% too large with Pr or Nd and 1 to 2% too small with Dy to Tm, against 0.5% too large with Y, La or Lu.", "No moments survive from a start with parallel spins.", "The band gap is indirect, from the zone-boundary point k = (0, 0.5, 0) to a point near k = (0.05, 0, 0.44). The least direct gap lies at a point near k = (0.07, 0.04, 0.4). Here k is in the reciprocal axes of the conventional cell."]}, "run_times": {"relaxation_and_ground_state": ["Our DFT code, r²SCAN+rVV10 single point (12 atoms, 36 k-points, spin-polarised): 9 s on 4 vCPUs (AMD EPYC).", "Our DFT code, r²SCAN+rVV10 single point (12 atoms, 120 k-points): 5 s on 16 vCPUs (AMD EPYC).", "Our DFT code, r²SCAN+rVV10 relaxation (12 atoms, 36 k-points, 6 steps): 8 s on 16 vCPUs (AMD EPYC).", "Our DFT code, r²SCAN+rVV10 single point with band energies (12 atoms, 36 k-points, bands at 74 k-points): 8 s on 16 vCPUs (AMD EPYC).", "Our DFT code, r²SCAN+rVV10 single point with band energies, 2 runs (12 atoms, 36 k-points, bands at 25 k-points): 11 to 12 s each on 4 vCPUs (AMD EPYC).", "Together these used 7.7 vCPU-minutes."]}}